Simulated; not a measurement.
{"series": "Core levels after adsorption of Pt(MeCp)Me3 on Ru(0001)", "what_changes": "how the surface is ended", "about": "These values are gathered from the members' own records, and the series may have further members that aren't given here. A pair of members is compared in the methods that have both. The methods disagree on it if two put it in opposite orders, each by more than any stated margin, and it's otherwise too close to tell if one is within that margin. Signs are counted likewise. A percentage is null where the mean size is within the margin. Agreement between methods doesn't show that they're right.", "quantities": [{"quantity": "Pt 4f7/2 binding energy from the Fermi level, in eV", "methods_and_checks": ["Plane-wave PAW DFT in VASP 6.6.1, as the difference of total energies with and without a core hole, corrected on a surface for the hole's periodic images. Each functional takes the same structure, which r²SCAN+rVV10 in our DFT code relaxed, mostly from a learned potential's proposal. Each element's binding energies are tied to one measured line, so the functionals' agreement on their size shows little, and it's their changes between members that test them. The runs have a frozen core, and on our test molecules r²SCAN's 2p shifts of Al, Si, P and S were on average 6 to 7% larger than all-electron PySCF's, by up to 0.6 eV, and some metals' were off by as large a share or more. A small shift whose initial- and final-state parts nearly cancel can be off by a larger one. A member with unlike atoms of an element gives the sort that its note names. Unless the quantity names an element, that atom can be of another element from one member to the next, as the one that binds comes first. Outside metals each face has its own zero, its vacuum level, so a change of binding energy between faces includes that of their potentials, and spectra wouldn't show it as it stands. Members can differ in their site and coverage, and their own records have the known errors."], "members": [{"member": "bare Ru(0001)", "note": "4f7/2 of Pt in Pt(MeCp)Me3, bonded to 4 C, and to 3 Ru of the surface; its own record has a doubt; its sort is unchecked against measurements", "r²SCAN": 72.32, "RPBE": 72.19, "PBEsol": 72.11}, {"member": "Ru(0001), with a quarter layer of O in hcp hollows (2×2)", "note": "4f7/2 of Pt in Pt(MeCp)Me3, bonded to 4 C, and to 3 Ru of the surface; its own record has a doubt; its sort is unchecked against measurements", "r²SCAN": 72.29, "RPBE": 72.15, "PBEsol": 72.08}], "agreement": {"margin": 0.1, "all methods": {"on_each_member's_sign": {"agree": 2, "disagree": 0}, "on_each_pair's_order": {"agree": 0, "disagree": 0, "too_close_to_tell": 1}}, "RPBE against r²SCAN": {"on_each_member's_sign": {"agree": 2, "disagree": 0}, "on_each_pair's_order": {"agree": 0, "disagree": 0, "too_close_to_tell": 1}, "mean_difference": -0.135, "mean_absolute_difference_as_percent_of_the_mean_size": 0.2, "mean_absolute_difference_in_changes_between_members_as_percent_of_their_mean_size": null}, "PBEsol against r²SCAN": {"on_each_member's_sign": {"agree": 2, "disagree": 0}, "on_each_pair's_order": {"agree": 0, "disagree": 0, "too_close_to_tell": 1}, "mean_difference": -0.21, "mean_absolute_difference_as_percent_of_the_mean_size": 0.3, "mean_absolute_difference_in_changes_between_members_as_percent_of_their_mean_size": null}}}, {"quantity": "shift from free Pt(MeCp)Me3's Pt bonded to 8 C, in eV", "methods_and_checks": ["Plane-wave PAW DFT in VASP 6.6.1, as the difference of total energies with and without a core hole, corrected on a surface for the hole's periodic images. Each functional takes the same structure, which r²SCAN+rVV10 in our DFT code relaxed, mostly from a learned potential's proposal. Each element's binding energies are tied to one measured line, so the functionals' agreement on their size shows little, and it's their changes between members that test them. The runs have a frozen core, and on our test molecules r²SCAN's 2p shifts of Al, Si, P and S were on average 6 to 7% larger than all-electron PySCF's, by up to 0.6 eV, and some metals' were off by as large a share or more. A small shift whose initial- and final-state parts nearly cancel can be off by a larger one. A member with unlike atoms of an element gives the sort that its note names. Unless the quantity names an element, that atom can be of another element from one member to the next, as the one that binds comes first. Outside metals each face has its own zero, its vacuum level, so a change of binding energy between faces includes that of their potentials, and spectra wouldn't show it as it stands. Members can differ in their site and coverage, and their own records have the known errors."], "members": [{"member": "bare Ru(0001)", "note": "4f7/2 of Pt in Pt(MeCp)Me3, bonded to 4 C, and to 3 Ru of the surface; counted from free Pt(MeCp)Me3's Pt bonded to 8 C; its own record has a doubt; its sort is unchecked against measurements", "r²SCAN": -1.63, "RPBE": -1.67, "PBEsol": -1.42}, {"member": "Ru(0001), with a quarter layer of O in hcp hollows (2×2)", "note": "4f7/2 of Pt in Pt(MeCp)Me3, bonded to 4 C, and to 3 Ru of the surface; counted from free Pt(MeCp)Me3's Pt bonded to 8 C; its own record has a doubt; its sort is unchecked against measurements", "r²SCAN": -1.49, "RPBE": -1.55, "PBEsol": -1.32}], "agreement": {"margin": 0.1, "all methods": {"on_each_member's_sign": {"agree": 2, "disagree": 0}, "on_each_pair's_order": {"agree": 0, "disagree": 0, "too_close_to_tell": 1}}, "RPBE against r²SCAN": {"on_each_member's_sign": {"agree": 2, "disagree": 0}, "on_each_pair's_order": {"agree": 1, "disagree": 0}, "mean_difference": -0.05, "mean_absolute_difference_as_percent_of_the_mean_size": 3.2, "mean_absolute_difference_in_changes_between_members_as_percent_of_their_mean_size": 14.3}, "PBEsol against r²SCAN": {"on_each_member's_sign": {"agree": 2, "disagree": 0}, "on_each_pair's_order": {"agree": 0, "disagree": 0, "too_close_to_tell": 1}, "mean_difference": 0.19, "mean_absolute_difference_as_percent_of_the_mean_size": 12.2, "mean_absolute_difference_in_changes_between_members_as_percent_of_their_mean_size": 28.6}}}, {"quantity": "C 1s binding energy from the Fermi level, in eV", "methods_and_checks": ["Plane-wave PAW DFT in VASP 6.6.1, as the difference of total energies with and without a core hole, corrected on a surface for the hole's periodic images. Each functional takes the same structure, which r²SCAN+rVV10 in our DFT code relaxed, mostly from a learned potential's proposal. Each element's binding energies are tied to one measured line, so the functionals' agreement on their size shows little, and it's their changes between members that test them. The runs have a frozen core, and on our test molecules r²SCAN's 2p shifts of Al, Si, P and S were on average 6 to 7% larger than all-electron PySCF's, by up to 0.6 eV, and some metals' were off by as large a share or more. A small shift whose initial- and final-state parts nearly cancel can be off by a larger one. A member with unlike atoms of an element gives the sort that its note names. Unless the quantity names an element, that atom can be of another element from one member to the next, as the one that binds comes first. Outside metals each face has its own zero, its vacuum level, so a change of binding energy between faces includes that of their potentials, and spectra wouldn't show it as it stands. Members can differ in their site and coverage, and their own records have the known errors."], "members": [{"member": "bare Ru(0001)", "note": "1s of C in Pt(MeCp)Me3, bonded to H and 2 C, and to 2 Ru of the surface; its own record has a doubt; its sort is unchecked against measurements", "r²SCAN": 284.31, "RPBE": 284.35, "PBEsol": 284.47}, {"member": "Ru(0001), with a quarter layer of O in hcp hollows (2×2)", "note": "1s of C in Pt(MeCp)Me3, bonded to H and 2 C, and to Ru of the surface; its own record has a doubt; its sort is unchecked against measurements", "r²SCAN": 283.37, "RPBE": 283.43, "PBEsol": 283.54}], "agreement": {"margin": 0.1, "all methods": {"on_each_member's_sign": {"agree": 2, "disagree": 0}, "on_each_pair's_order": {"agree": 1, "disagree": 0}}, "RPBE against r²SCAN": {"on_each_member's_sign": {"agree": 2, "disagree": 0}, "on_each_pair's_order": {"agree": 1, "disagree": 0}, "mean_difference": 0.05, "mean_absolute_difference_as_percent_of_the_mean_size": 0.0, "mean_absolute_difference_in_changes_between_members_as_percent_of_their_mean_size": 2.1}, "PBEsol against r²SCAN": {"on_each_member's_sign": {"agree": 2, "disagree": 0}, "on_each_pair's_order": {"agree": 1, "disagree": 0}, "mean_difference": 0.165, "mean_absolute_difference_as_percent_of_the_mean_size": 0.1, "mean_absolute_difference_in_changes_between_members_as_percent_of_their_mean_size": 1.1}}}, {"quantity": "shift from free Pt(MeCp)Me3's C bonded to H, 2 C and Pt, in eV", "methods_and_checks": ["Plane-wave PAW DFT in VASP 6.6.1, as the difference of total energies with and without a core hole, corrected on a surface for the hole's periodic images. Each functional takes the same structure, which r²SCAN+rVV10 in our DFT code relaxed, mostly from a learned potential's proposal. Each element's binding energies are tied to one measured line, so the functionals' agreement on their size shows little, and it's their changes between members that test them. The runs have a frozen core, and on our test molecules r²SCAN's 2p shifts of Al, Si, P and S were on average 6 to 7% larger than all-electron PySCF's, by up to 0.6 eV, and some metals' were off by as large a share or more. A small shift whose initial- and final-state parts nearly cancel can be off by a larger one. A member with unlike atoms of an element gives the sort that its note names. Unless the quantity names an element, that atom can be of another element from one member to the next, as the one that binds comes first. Outside metals each face has its own zero, its vacuum level, so a change of binding energy between faces includes that of their potentials, and spectra wouldn't show it as it stands. Members can differ in their site and coverage, and their own records have the known errors."], "members": [{"member": "bare Ru(0001)", "note": "1s of C in Pt(MeCp)Me3, bonded to H and 2 C, and to 2 Ru of the surface; counted from free Pt(MeCp)Me3's C bonded to H, 2 C and Pt (the one at 290.01 eV in r²SCAN, 1.42, 1.43 and 2.33 Å from its heavy neighbours); its own record has a doubt; its sort is unchecked against measurements. Of its like atoms that share a line, only the one with the hole gives the shift. They differ in the gas, so a step to another member can include a change of atom.", "r²SCAN": -0.65, "RPBE": -0.74, "PBEsol": -0.5}, {"member": "Ru(0001), with a quarter layer of O in hcp hollows (2×2)", "note": "1s of C in Pt(MeCp)Me3, bonded to H and 2 C, and to Ru of the surface; counted from free Pt(MeCp)Me3's C bonded to H, 2 C and Pt (the one at 290.20 eV in r²SCAN, 1.41, 1.43 and 2.33 Å from its heavy neighbours); its own record has a doubt; its sort is unchecked against measurements. Of its like atoms that share a line, only the one with the hole gives the shift. They differ in the gas, so a step to another member can include a change of atom.", "r²SCAN": -1.61, "RPBE": -1.68, "PBEsol": -1.47}], "agreement": {"margin": 0.1, "all methods": {"on_each_member's_sign": {"agree": 2, "disagree": 0}, "on_each_pair's_order": {"agree": 1, "disagree": 0}}, "RPBE against r²SCAN": {"on_each_member's_sign": {"agree": 2, "disagree": 0}, "on_each_pair's_order": {"agree": 1, "disagree": 0}, "mean_difference": -0.08, "mean_absolute_difference_as_percent_of_the_mean_size": 7.1, "mean_absolute_difference_in_changes_between_members_as_percent_of_their_mean_size": 2.1}, "PBEsol against r²SCAN": {"on_each_member's_sign": {"agree": 2, "disagree": 0}, "on_each_pair's_order": {"agree": 1, "disagree": 0}, "mean_difference": 0.145, "mean_absolute_difference_as_percent_of_the_mean_size": 12.8, "mean_absolute_difference_in_changes_between_members_as_percent_of_their_mean_size": 1.0}}}, {"quantity": "shift from free Pt(MeCp)Me3's C bonded to 3 H and Pt, in eV", "methods_and_checks": ["Plane-wave PAW DFT in VASP 6.6.1, as the difference of total energies with and without a core hole, corrected on a surface for the hole's periodic images. Each functional takes the same structure, which r²SCAN+rVV10 in our DFT code relaxed, mostly from a learned potential's proposal. Each element's binding energies are tied to one measured line, so the functionals' agreement on their size shows little, and it's their changes between members that test them. The runs have a frozen core, and on our test molecules r²SCAN's 2p shifts of Al, Si, P and S were on average 6 to 7% larger than all-electron PySCF's, by up to 0.6 eV, and some metals' were off by as large a share or more. A small shift whose initial- and final-state parts nearly cancel can be off by a larger one. A member with unlike atoms of an element gives the sort that its note names. Unless the quantity names an element, that atom can be of another element from one member to the next, as the one that binds comes first. Outside metals each face has its own zero, its vacuum level, so a change of binding energy between faces includes that of their potentials, and spectra wouldn't show it as it stands. Members can differ in their site and coverage, and their own records have the known errors."], "members": [{"member": "bare Ru(0001)", "note": "1s of C in Pt(MeCp)Me3, bonded to 3 H and Pt; counted from free Pt(MeCp)Me3's C bonded to 3 H and Pt; its own record has a doubt; its sort is unchecked against measurements", "r²SCAN": -0.97, "RPBE": -1.08, "PBEsol": -0.87}, {"member": "Ru(0001), with a quarter layer of O in hcp hollows (2×2)", "note": "1s of C in Pt(MeCp)Me3, bonded to 3 H and Pt, and to Ru of the surface; counted from free Pt(MeCp)Me3's C bonded to 3 H and Pt; its own record has a doubt; its sort is unchecked against measurements", "r²SCAN": -0.85, "RPBE": -0.93, "PBEsol": -0.7}], "agreement": {"margin": 0.1, "all methods": {"on_each_member's_sign": {"agree": 2, "disagree": 0}, "on_each_pair's_order": {"agree": 1, "disagree": 0}}, "RPBE against r²SCAN": {"on_each_member's_sign": {"agree": 2, "disagree": 0}, "on_each_pair's_order": {"agree": 1, "disagree": 0}, "mean_difference": -0.095, "mean_absolute_difference_as_percent_of_the_mean_size": 10.4, "mean_absolute_difference_in_changes_between_members_as_percent_of_their_mean_size": 25.0}, "PBEsol against r²SCAN": {"on_each_member's_sign": {"agree": 2, "disagree": 0}, "on_each_pair's_order": {"agree": 1, "disagree": 0}, "mean_difference": 0.125, "mean_absolute_difference_as_percent_of_the_mean_size": 13.7, "mean_absolute_difference_in_changes_between_members_as_percent_of_their_mean_size": 41.7}}}, {"quantity": "shift from free Pt(MeCp)Me3's C bonded to 3 C and Pt, in eV", "methods_and_checks": ["Plane-wave PAW DFT in VASP 6.6.1, as the difference of total energies with and without a core hole, corrected on a surface for the hole's periodic images. Each functional takes the same structure, which r²SCAN+rVV10 in our DFT code relaxed, mostly from a learned potential's proposal. Each element's binding energies are tied to one measured line, so the functionals' agreement on their size shows little, and it's their changes between members that test them. The runs have a frozen core, and on our test molecules r²SCAN's 2p shifts of Al, Si, P and S were on average 6 to 7% larger than all-electron PySCF's, by up to 0.6 eV, and some metals' were off by as large a share or more. A small shift whose initial- and final-state parts nearly cancel can be off by a larger one. A member with unlike atoms of an element gives the sort that its note names. Unless the quantity names an element, that atom can be of another element from one member to the next, as the one that binds comes first. Outside metals each face has its own zero, its vacuum level, so a change of binding energy between faces includes that of their potentials, and spectra wouldn't show it as it stands. Members can differ in their site and coverage, and their own records have the known errors."], "members": [{"member": "bare Ru(0001)", "note": "1s of C in Pt(MeCp)Me3, bonded to 3 C; counted from free Pt(MeCp)Me3's C bonded to 3 C and Pt; its own record has a doubt; its sort is unchecked against measurements", "r²SCAN": -1.4, "RPBE": -1.52, "PBEsol": -1.32}, {"member": "Ru(0001), with a quarter layer of O in hcp hollows (2×2)", "note": "1s of C in Pt(MeCp)Me3, bonded to 3 C; counted from free Pt(MeCp)Me3's C bonded to 3 C and Pt; its own record has a doubt; its sort is unchecked against measurements", "r²SCAN": -1.8, "RPBE": -1.91, "PBEsol": -1.72}], "agreement": {"margin": 0.1, "all methods": {"on_each_member's_sign": {"agree": 2, "disagree": 0}, "on_each_pair's_order": {"agree": 1, "disagree": 0}}, "RPBE against r²SCAN": {"on_each_member's_sign": {"agree": 2, "disagree": 0}, "on_each_pair's_order": {"agree": 1, "disagree": 0}, "mean_difference": -0.115, "mean_absolute_difference_as_percent_of_the_mean_size": 7.2, "mean_absolute_difference_in_changes_between_members_as_percent_of_their_mean_size": 2.5}, "PBEsol against r²SCAN": {"on_each_member's_sign": {"agree": 2, "disagree": 0}, "on_each_pair's_order": {"agree": 1, "disagree": 0}, "mean_difference": 0.08, "mean_absolute_difference_as_percent_of_the_mean_size": 5.0, "mean_absolute_difference_in_changes_between_members_as_percent_of_their_mean_size": 0.0}}}, {"quantity": "shift from free Pt(MeCp)Me3's C bonded to 3 H and C, in eV", "methods_and_checks": ["Plane-wave PAW DFT in VASP 6.6.1, as the difference of total energies with and without a core hole, corrected on a surface for the hole's periodic images. Each functional takes the same structure, which r²SCAN+rVV10 in our DFT code relaxed, mostly from a learned potential's proposal. Each element's binding energies are tied to one measured line, so the functionals' agreement on their size shows little, and it's their changes between members that test them. The runs have a frozen core, and on our test molecules r²SCAN's 2p shifts of Al, Si, P and S were on average 6 to 7% larger than all-electron PySCF's, by up to 0.6 eV, and some metals' were off by as large a share or more. A small shift whose initial- and final-state parts nearly cancel can be off by a larger one. A member with unlike atoms of an element gives the sort that its note names. Unless the quantity names an element, that atom can be of another element from one member to the next, as the one that binds comes first. Outside metals each face has its own zero, its vacuum level, so a change of binding energy between faces includes that of their potentials, and spectra wouldn't show it as it stands. Members can differ in their site and coverage, and their own records have the known errors."], "members": [{"member": "bare Ru(0001)", "note": "1s of C in Pt(MeCp)Me3, bonded to 3 H and C; counted from free Pt(MeCp)Me3's C bonded to 3 H and C; its own record has a doubt; its sort is unchecked against measurements", "r²SCAN": -1.1, "RPBE": -1.22, "PBEsol": -1.05}, {"member": "Ru(0001), with a quarter layer of O in hcp hollows (2×2)", "note": "1s of C in Pt(MeCp)Me3, bonded to 3 H and C; counted from free Pt(MeCp)Me3's C bonded to 3 H and C; its own record has a doubt; its sort is unchecked against measurements", "r²SCAN": -1.18, "RPBE": -1.27, "PBEsol": -1.13}], "agreement": {"margin": 0.1, "all methods": {"on_each_member's_sign": {"agree": 2, "disagree": 0}, "on_each_pair's_order": {"agree": 0, "disagree": 0, "too_close_to_tell": 1}}, "RPBE against r²SCAN": {"on_each_member's_sign": {"agree": 2, "disagree": 0}, "on_each_pair's_order": {"agree": 0, "disagree": 0, "too_close_to_tell": 1}, "mean_difference": -0.105, "mean_absolute_difference_as_percent_of_the_mean_size": 9.2, "mean_absolute_difference_in_changes_between_members_as_percent_of_their_mean_size": null}, "PBEsol against r²SCAN": {"on_each_member's_sign": {"agree": 2, "disagree": 0}, "on_each_pair's_order": {"agree": 0, "disagree": 0, "too_close_to_tell": 1}, "mean_difference": 0.05, "mean_absolute_difference_as_percent_of_the_mean_size": 4.4, "mean_absolute_difference_in_changes_between_members_as_percent_of_their_mean_size": null}}}, {"quantity": "shift from the substrate's own line, of a surface atom that the species has changed, in eV", "methods_and_checks": ["Plane-wave PAW DFT in VASP 6.6.1, as the difference of total energies with and without a core hole, corrected on a surface for the hole's periodic images. Each functional takes the same structure, which r²SCAN+rVV10 in our DFT code relaxed, mostly from a learned potential's proposal. Each element's binding energies are tied to one measured line, so the functionals' agreement on their size shows little, and it's their changes between members that test them. The runs have a frozen core, and on our test molecules r²SCAN's 2p shifts of Al, Si, P and S were on average 6 to 7% larger than all-electron PySCF's, by up to 0.6 eV, and some metals' were off by as large a share or more. A small shift whose initial- and final-state parts nearly cancel can be off by a larger one. A member with unlike atoms of an element gives the sort that its note names. Unless the quantity names an element, that atom can be of another element from one member to the next, as the one that binds comes first. Outside metals each face has its own zero, its vacuum level, so a change of binding energy between faces includes that of their potentials, and spectra wouldn't show it as it stands. Members can differ in their site and coverage, and their own records have the known errors."], "members": [{"member": "bare Ru(0001)", "note": "3d5/2 of surface Ru bonded to 9 Ru, and to 2 C of the species; its own record has a doubt; its sort is unchecked against measurements", "r²SCAN": -0.25, "RPBE": -0.23, "PBEsol": -0.21}, {"member": "Ru(0001), with a quarter layer of O in hcp hollows (2×2)", "note": "3d5/2 of surface Ru bonded to 9 Ru, and to 2 C of the species; its own record has a doubt; its sort is unchecked against measurements", "r²SCAN": -0.41, "RPBE": -0.37, "PBEsol": -0.35}], "agreement": {"margin": 0.1, "all methods": {"on_each_member's_sign": {"agree": 2, "disagree": 0}, "on_each_pair's_order": {"agree": 1, "disagree": 0}}, "RPBE against r²SCAN": {"on_each_member's_sign": {"agree": 2, "disagree": 0}, "on_each_pair's_order": {"agree": 1, "disagree": 0}, "mean_difference": 0.03, "mean_absolute_difference_as_percent_of_the_mean_size": 9.1, "mean_absolute_difference_in_changes_between_members_as_percent_of_their_mean_size": 12.5}, "PBEsol against r²SCAN": {"on_each_member's_sign": {"agree": 2, "disagree": 0}, "on_each_pair's_order": {"agree": 1, "disagree": 0}, "mean_difference": 0.05, "mean_absolute_difference_as_percent_of_the_mean_size": 15.2, "mean_absolute_difference_in_changes_between_members_as_percent_of_their_mean_size": 12.5}}}]}